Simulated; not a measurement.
{"formula": "Rb2Li2PuTe4", "space_group": "C2/m", "property": "altermagnetism and spin splitting", "method": {"name": "r²SCAN+rVV10", "program": "dft", "known_error": "Its classing of a given order agreed with a second analysis for all 137 antiferromagnets in our tests, so it is as sure as the calculated order and structure."}, "notes": ["These values belong to the calculated collinear order, which may well not be the real one, and another order would have others.", "The values leave out spin–orbit coupling.", "The remaining notes are on the crystal's structure and ground state.", "A partly filled 5f shell has several states in r²SCAN, and a calculation can end in one that is up to 0.1 eV per atom above the lowest, with another gap and another ranking of the magnetic orders.", "The moments on plutonium are the spins alone, without the orbital moment, which opposes the spin and is usually as large or larger. The real moments on plutonium, and their order, may be quite different, or they may vanish. With five 5f electrons plutonium's real moment is about 1 μB at most, and with six it is zero, so a larger spin here doesn't mean a larger real moment.", "With spin–orbit coupling a gap in r²SCAN+rVV10 is usually too narrow, so it needn't be nearer the real one than the gap without.", "r²SCAN+rVV10 can choose the wrong magnetic order, or give one to a crystal that really has none."], "caution": "The crystal's structure or ground state is in some doubt; see the notes after the results.", "structure": {"cell": {"a": 16.521, "b": 4.577, "c": 8.399, "beta": 109.71}, "sites": [["Rb", "4i", 0.1362, 0, 0.5652], ["Li", "4i", 0.3189, 0, 0.0134], ["Pu", "2a", 0, 0, 0], ["Te", "4i", 0.1952, 0, 0.1771], ["Te", "4i", 0.4854, 0, 0.2367]], "relaxed_in": "r²SCAN+rVV10", "starting_structure": "a calculated one from the Alexandria database"}, "values": {"is_altermagnet": false, "largest_spin_moment_within_a_sphere_μB": 4.57}, "ground_state": {"method": "r²SCAN+rVV10", "program": "dft", "energy_above_hull_meV_per_atom": 12, "magnetic_order": "antiferromagnetic"}, "notes_on_the_results": {"notes": ["In the calculated order, spins are opposed in all of the Pu–Pu pairs at 4.58 Å. The real crystal's pattern can be another.", "It isn't an altermagnet, since a translation takes one spin's atoms to the other's, which makes the two spins' bands the same at every k-point. None of the orders that were searched is one.", "The remaining notes are on the crystal's structure and ground state.", "In r²SCAN+rVV10, a gap as narrow as this crystal's is often half the real one, or less."]}}